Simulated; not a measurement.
{"formula": "La4Rh12B3As", "space_group": "Im-3m", "property": "orbital make-up of the electronic states", "method": {"name": "r²SCAN, with Löwdin's projections of the states", "program": "our DFT code", "known_error": "In our tests on 61 crystals, our DFT code and VASP agreed within 0.05 eV on a centre and 1 point on a share nine times in ten, but another choice of orbitals often changes a share by 10 to 60% of itself, and typically moves a centre by 0.1 eV, or by 0.3 for an early metal's d and 0.7 for a metal's p."}, "notes": ["Our DFT code projects the states on free atoms' orbitals, made orthogonal by Löwdin's method, and our own script averages over energy, so counts and shares are approximate.", "A shell's centre is the mean energy of the middle 80% of its filled states, over all its element's atoms, and its marks are the means around their 10% and 90% points. Its count includes its share of the bonds, so a formally empty shell has one too.", "Energies are from the Fermi level, and states are counted down to −12 eV, or −17 for La 5d, B 2p, As 4s and As 4p. A shell may have gaps between its marks, so its centre is a mean and needn't be a level. Weight in a distant band can pull a mark far out, and the centre too.", "Densities of states are of both spins, and are converged to about 5%, except beside narrow peaks and in dips. Those at the Fermi level are averaged over about 0.1 eV, so beside a steep edge they take in its tail.", "The rest of the states lies in shells that aren't named, such as most elements' outer s, or in no orbital, as between the atoms. Most metals' empty p shells aren't projected on, so their neighbours' counts and shares take in part of that weight.", "The d shell of La is wide enough to take in part of the neighbours' states, so its weight in the filled states and at the Fermi level can be too high.", "The f shell of La is empty in the free atom, so its count is mixed in from other states, and its weight in the filled states and at the Fermi level depends much on the projection."], "values": {"filled_shells": {"La 5d": {"electrons_per_atom": 2.0, "centre_eV": -2.59, "lower_mark_eV": -4.8, "upper_mark_eV": -0.9}, "La 4f": {"electrons_per_atom": 0.2, "centre_eV": -1.87, "lower_mark_eV": -3.7, "upper_mark_eV": -0.9}, "Rh 4d": {"electrons_per_atom": 8.3, "centre_eV": -2.27, "lower_mark_eV": -4.6, "upper_mark_eV": -0.7}, "B 2p": {"electrons_per_atom": 2.3, "centre_eV": -4.22, "lower_mark_eV": -5.8, "upper_mark_eV": -1.5}, "As 4s": {"electrons_per_atom": 1.4, "centre_eV": -12.91, "lower_mark_eV": -13.0, "upper_mark_eV": -9.0}, "As 4p": {"electrons_per_atom": 3.4, "centre_eV": -5.07, "lower_mark_eV": -6.5, "upper_mark_eV": -1.8}}, "states_at_the_fermi_level_per_eV_per_atom": 0.61, "mean_states_per_eV_per_atom_in_ranges_from_the_fermi_level": {"−1.5 to 0 eV": 1.2, "−0.3 to 0 eV": 0.82, "0 to 0.3 eV": 0.24, "0 to 1.5 eV": 0.33}, "shares_at_the_fermi_level_percent": {"Rh 4d": 91, "La 5d": 3, "B 2p": 1, "As 4p": 1, "the rest": 5}, "states_at_the_fermi_level_per_eV_per_atom_of_its_element": {"La 5d": 0.079, "La 4f": 0.009, "Rh 4d": 0.93, "B 2p": 0.031, "As 4s": 0.002, "As 4p": 0.063}}, "structure": {"cell": {"a": 8.69}, "sites": [["La", "8c", 0.25, 0.25, 0.25], ["Rh", "12d", 0.25, 0, 0.5], ["Rh", "12e", 0.269, 0, 0], ["B", "6b", 0, 0.5, 0.5], ["As", "2a", 0, 0, 0]], "relaxed_in": "r²SCAN", "starting_structure": "a calculated one from the Alexandria database"}, "ground_state": {"method": "r²SCAN", "program": "our DFT code", "energy_above_hull_meV_per_atom": 51, "magnetic_order": "none"}, "notes_on_the_results": {"notes": ["Within 1.5 eV of the Fermi level the density of states, per eV and atom and averaged over about 0.1 eV, is highest (2.79) at −1.30 eV. Within 1.5 eV of the Fermi level it is lowest (0.084) at +0.30 eV."]}, "run_times": {"this_property": ["Our DFT code, r²SCAN single point with density of states (20 atoms, 6×6×6 k-mesh, 11×11×11 k-mesh for the density of states): 17 s on 16 vCPUs (AMD EPYC)."]}}